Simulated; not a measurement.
{"formula": "HgZnBr4", "space_group": "I4_1/a", "property": "refractive index and optical absorption", "method": {"name": "r²SCAN+rVV10 by independent particles, moved to HSE06's gap, without excitons, local fields, phonons or spin–orbit coupling", "program": "dft", "known_error": "In our tests on 54 crystals with direct gaps over 1.2 eV, it missed the refractive index measured below the gap by 3% on average, while Abbe numbers were about a quarter too high, and absorption near the edge was often only half the measured."}, "notes": ["Local fields would lower the index and the absorption most for light polarised perpendicular to its layers. In our tests on four layered semiconductors, that index less the one within the layers was 0.2 to 0.6 too high, so a large birefringence may be half the real one, and a small one many times too small or of the wrong sign. If p, d or f levels of Hg form a band edge, spin–orbit coupling mixes them, which can shrink the spread between polarisations.", "The onsets share the error of HSE06's gap. In our tests on 31 oxides and halides of Zn, Cd, Ga, In, Ge, Sn or Sb, HSE06's gap was nearly always narrower than the measured one, by 0.55 eV on average.", "The remaining notes are on the crystal's structure and ground state.", "The gap of a halide in r²SCAN+rVV10 is typically 25 to 35% too narrow, by our tests.", "With spin–orbit coupling a gap in r²SCAN+rVV10 is usually too narrow, so it needn't be nearer the real one than the gap without."], "caution": "Some of these results are doubtful; see the notes after them.", "structure": {"origin_choice": 2, "cell": {"a": 5.678, "c": 22.62}, "sites": [["Hg", "4a", 0, 0.25, 0.125], ["Zn", "4b", 0, 0.25, 0.625], ["Br", "16f", 0.2278, 0.0135, 0.6929]], "relaxed_in": "r²SCAN+rVV10", "starting_structure": "a calculated one from the Alexandria database"}, "values": {"refractive_index_at_long_wavelengths": 2.01, "electronic_permittivity": 4.04, "refractive_index_at_589_nm": 2.1, "refractive_index_at_589_nm_by_polarisation": {"across c": 2.1, "along c": 2.09}, "birefringence_at_long_wavelengths": 0.001, "birefringence_at_589_nm": 0.005, "abbe_number": 14, "onset_of_direct_absorption_at_1_per_μm_eV": 3.07, "onset_above_band_gap_eV": 0.03, "onset_of_direct_absorption_at_10_per_μm_eV": 3.9, "direct_absorption_at_589_nm_per_μm": 0, "efficiency_of_an_ideal_solar_cell_0.5_μm_thick_by_direct_absorption_percent": 3.7}, "ground_state": {"method": "r²SCAN+rVV10", "program": "dft", "energy_above_hull_meV_per_atom": 21, "magnetic_order": "none"}, "notes_on_the_results": {"notes": ["Every transition is moved up by 0.78 eV, which makes the least direct gap 3.04 eV, as in HSE06. That is also its band gap.", "The transition across r²SCAN+rVV10's least direct gap, at Γ, is allowed: its Kane energy 2|p|²/m is 3.22 eV, as a mean over polarisations (4.8 across c and 0.00 along c). That is summed over the 2 transitions within about 0.03 eV of the lowest.", "Some polarisation reaches 1 per μm at 3.06 eV, and at 3.25 eV all of them do, a spread of 0.20 eV. By axis, it is first reached at 3.06 eV across c and 3.25 eV along c.", "Up to 10 eV, the mean ε₂, smoothed by 0.1 eV, has peaks of 4.5 at 4.6 eV and 5.7 at 8.6 eV.", "Sunlight (AM1.5G) offers 1.6 mA/cm² above the band gap of 3.04 eV, of which a film 500 nm thick on a mirror, with no reflection at its front, absorbs 1.5. With only the radiative loss of a perfect absorber with that gap, a film's efficiency would be 3.7%.", "Spin–orbit coupling, which is left out, narrows the least direct gap by 0.16 eV, and may move the onsets by as much."]}, "run_times": {"this_property": ["HSE06 single point with band energies (12 atoms, 25 k-points, bands at 4 k-points): 23 s on 16 vCPUs (Intel Xeon).", "r²SCAN+rVV10 single point with independent-particle optics (12 atoms, 75 k-points, 124 bands, k·p interpolation between the k-points): 65 s on 4 vCPUs (Intel Xeon).", "r²SCAN+rVV10 single point with independent-particle optics (12 atoms, 75 k-points, 1 k-point for the optics, 24 empty bands): 39 s on 4 vCPUs (Intel Xeon).", "Together these used 13 vCPU-minutes."]}}